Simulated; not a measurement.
{"formula": "Ba5AuZn4", "space_group": "P4/mmm", "property": "electric field gradients and quadrupole couplings", "method": {"name": "r²SCAN", "program": "dft", "known_error": "These runs use's own PAW data, which differ from the ground state's."}, "notes": ["The gradients are for atoms at rest. Vzz is the tensor's principal value of largest size. A coupling is the size of eQVzz/h, for the isotope's tabulated quadrupole moment Q (Stone, IAEA, INDC(NDS)-0833, 2021). A site's number counts its element's sites in the structure's order.", "Spin–orbit coupling is left out, which can move the gradients at and beside Au. In our tests it moved some heavy elements' by next to nothing, and Bi's in Bi₂Se₃ by over half."], "structure": {"cell": {"a": 4.055, "c": 20.406}, "sites": [["Ba", "1a", 0, 0, 0], ["Ba", "2g", 0, 0, 0.2011], ["Ba", "2g", 0, 0, 0.4037], ["Au", "1d", 0.5, 0.5, 0.5], ["Zn", "2h", 0.5, 0.5, 0.1012], ["Zn", "2h", 0.5, 0.5, 0.3001]], "relaxed_in": "r²SCAN", "starting_structure": "a calculated one from the Alexandria database"}, "values": {"sites": {"Ba1": {"Vzz_1e21_V_per_m2": -1.04, "asymmetry": 0.0, "isotope": "137Ba", "quadrupole_coupling_size_MHz": 5.95, "highest_NQR_line_MHz": 2.97}, "Ba2": {"Vzz_1e21_V_per_m2": -0.7, "asymmetry": 0.0, "isotope": "137Ba", "quadrupole_coupling_size_MHz": 3.99, "highest_NQR_line_MHz": 1.99}, "Ba3": {"Vzz_1e21_V_per_m2": 0.69, "asymmetry": 0.0, "isotope": "137Ba", "quadrupole_coupling_size_MHz": 3.94, "highest_NQR_line_MHz": 1.97}, "Au": {"Vzz_1e21_V_per_m2": -6.85, "asymmetry": 0.0, "Vzz_axis": "along c", "isotope": "197Au", "quadrupole_coupling_size_MHz": 90.6, "highest_NQR_line_MHz": 45.3}, "Zn1": {"Vzz_1e21_V_per_m2": -0.12, "asymmetry": 0.0, "isotope": "67Zn", "quadrupole_coupling_size_MHz": 0.362, "highest_NQR_line_MHz": 0.109}, "Zn2": {"Vzz_1e21_V_per_m2": 0.45, "asymmetry": 0.0, "isotope": "67Zn", "quadrupole_coupling_size_MHz": 1.32, "highest_NQR_line_MHz": 0.396}}}, "ground_state": {"method": "r²SCAN", "program": "dft", "energy_above_hull_meV_per_atom": 38, "magnetic_order": "none"}, "notes_on_the_results": {"notes": ["By Löwdin's projections in the DFT code, Au's d orbitals hold 9.73 electrons, and dxy + dx²−y² − (dxz + dyz)/2 − dz² is 0.00, with z along the axis of Vzz. These counts move charge from anions to cations, so they compare only between sites with like neighbours, and to about 0.03 electron. A positive imbalance makes Vzz more positive, but uneven p orbitals, which aren't counted, often outweigh it.", "The gradient at Au is less sure than the known error says. Those of linear gold(I) were 11 to 38% too small, and those of square-planar gold(III) up to 1.9 mm/s off, most of all where the measured one is near zero.", "At Ba1, Ba2, Ba3, Zn1 and Zn2, a coarser mesh of k-points may change the gradient by up to a quarter, or by 0.04 × 10²¹ V/m² where it is small."]}, "run_times": {"this_property": ["r²SCAN single point with electric field gradients (10 atoms, 1,176 k-points): 1.9 min on 4 vCPUs (Intel Xeon).", "r²SCAN single point with electric field gradients on a coarser k-mesh as a check (10 atoms, 576 k-points): 65 s on 4 vCPUs (Intel Xeon).", "r²SCAN single point (10 atoms, 288 k-points): 33 s on 4 vCPUs (AMD EPYC).", "Together these used 14 vCPU-minutes."]}}